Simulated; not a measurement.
{"formula": "VS2", "space_group": "R3m", "property": "effective masses", "method": {"name": "r²SCAN+rVV10 without spin–orbit coupling or phonons, as the bare bands' conductivity masses, averaged over each edge's carriers at 300 K", "program": "The DFT code and BoltzTraP2 26.3.1", "known_error": "We have no test on magnets, whose masses depend strongly on the functional."}, "notes": ["A carrier's mass is the harmonic mean over directions.", "The distance to the next band is the least at one k-point, among the states within 0.1 eV of the edge.", "The moments are held in their order, which a real crystal may have lost at 300 K. Another order, even of nearly the same energy, can halve or double a heavy mass.", "Values are capped at 50 mₑ. A heavier mass is only rough, and the interpolation's noise can make it far too light.", "The remaining notes are on the crystal's structure and ground state.", "r²SCAN+rVV10 can choose the wrong magnetic order, or give one to a crystal that really has none."], "caution": "Some of these results are doubtful; see the notes after them.", "values": {"electron_mass_mₑ": 1.9, "electron_masses_by_direction_mₑ": {"in the ab plane": 1.2, "along c": "over 50"}, "electron_density_of_states_mass_mₑ": 8.7, "effective_density_of_conduction_states_at_300_K_per_cm3": 6.5e+20, "distance_to_the_next_conduction_band_of_its_spin_eV": 0.59, "hole_mass_mₑ": 1.1, "hole_masses_by_direction_mₑ": {"in the ab plane": 1.5, "along c": 0.77}, "hole_density_of_states_mass_mₑ": 1.2, "effective_density_of_valence_states_at_300_K_per_cm3": 3.4e+19, "distance_to_the_next_valence_band_of_its_spin_eV": 0.84}, "structure": {"cell": {"a": 3.175, "c": 18.193}, "sites": [["V", "3a", 0, 0, 0], ["S", "3a", 0, 0, 0.2521], ["S", "3a", 0, 0, 0.4148]], "relaxed_in": "r²SCAN+rVV10", "starting_structure": "a calculated one from the Alexandria database"}, "ground_state": {"method": "r²SCAN+rVV10", "program": "dft", "energy_above_hull_meV_per_atom": 13, "magnetic_order": "antiferromagnetic", "kind_of_order_is_decided_in_this_method": false}, "notes_on_the_results": {"notes": ["Electrons: 1.25 mₑ in the ab plane and 250 along c, with a harmonic mean of 1.86. Their density-of-states mass, with all bands and valleys, is 8.74 mₑ. At the edge's own wavevector, the next band of its spin lies 0.83 eV higher. Among the states within 0.1 eV of the edge, that vertical distance falls to about 0.59 eV.", "The gap of these bands, 0.10 eV, is well under HSE06's, 0.68, but HSE06 can overstate the gaps of such compounds, so either may be the nearer.", "The real crystal may be a metal, without these band edges.", "The magnetic cell is twice as large as the crystal's primitive cell. That folds the bands, so the next band can be the same one, brought from another wavevector.", "The remaining notes are on the crystal's structure and ground state.", "The magnetic order is undecided, since the lowest states are too close to rank with confidence.", "Calculated moments can open a gap as narrow as this crystal's in one that is really a metal, as r²SCAN's do in TaSe₂, though a real gap may also be wider."]}, "run_times": {"this_property": ["r²SCAN+rVV10 single point with band energies, 6 runs (6 atoms, 2,312 k-points, spin-polarised): from 11 s (bands at 1 k-point) to 21 s (bands at 299 k-points) on 16 vCPUs (AMD EPYC), summing to 95 s.", "BoltzTraP2, band interpolation and Boltzmann transport (6 atoms, 6 bands, 585 irreducible k-points): 7 s on 4 vCPUs (Intel Xeon).", "Together these used 26 vCPU-minutes."]}}